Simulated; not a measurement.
{"formula": "Ag2RuF6", "space_group": "C2/m", "property": "Mössbauer parameters", "of": {"nucleus": "99Ru"}, "method": {"name": "r²SCAN", "program": "dft", "known_error": "In our tests its isomer shifts missed 11 measured ones by 0.06 mm/s on average, of a range of 1.9."}, "notes": ["The parameters are for atoms at rest. Velocities are for the γ ray of 89.4 keV. The coupling is eQVzz, for the excited level's tabulated quadrupole moment Q of +231 mb (Stone, IAEA, INDC(NDS)-0833, 2021).", "The hyperfine field rests on the calculated magnetic order, leaves out its orbital and dipolar parts, which can be as large, and isn't given as a value. In our tests on two oxides, with parallel spins, it was 0.9 and 2.9 times the measured one.", "The isomer shift is against Ru metal, from the density at the nucleus by a straight line that is fitted to the measured shifts of 11 sites. Four of those are complex ions, which we calculated in salts of our own choice. We haven't compared this nucleus's calculated couplings with measured ones.", "The gradients are those of the magnetic state, whose order, uneven filling of the orbitals or slight distortion can give a site a gradient or an asymmetry that the structure's symmetry forbids.", "The gradient at Ru depends on how its open d shell is filled, which spin–orbit coupling, left out here, can change. In our tests on four salts of Fe with nearly degenerate d orbitals, the splittings were mostly 1.6 to 3 times too large.", "The remaining notes are on the crystal's structure and ground state.", "r²SCAN can choose the wrong magnetic order, or give one to a crystal that really has none."], "caution": "The crystal's structure or ground state is in some doubt; see the notes after the results.", "structure": {"cell": {"a": 5.8, "b": 9.318, "c": 4.917, "beta": 94.96}, "sites": [["Ag", "4g", 0, 0.3472, 0], ["Ru", "2c", 0, 0, 0.5], ["F", "4i", 0.2637, 0, 0.2989], ["F", "8j", 0.1436, 0.1479, 0.7407]], "relaxed_in": "r²SCAN", "starting_structure": "a calculated one, made by putting other elements into a structure from the Materials Project or the Crystallography Open Database and relaxing it with the learned potential PET-OMat"}, "values": {"sites": {"Ru": {"isomer_shift_mm_per_s": -0.4, "quadrupole_coupling_mm_per_s": 1.61, "Vzz_1e21_V_per_m2": 20.8, "asymmetry": 0.07, "Vzz_axis": "at 13° to its shortest bond (to F)", "contact_hyperfine_field_T": null}}}, "ground_state": {"method": "r²SCAN", "program": "dft", "energy_above_hull_meV_per_atom": 0, "magnetic_order": "antiferromagnetic", "kind_of_order_is_decided_in_this_method": false}, "notes_on_the_results": {"notes": ["At Ru the calculation gives a contact hyperfine field of size 42.2 T.", "By Löwdin's projections, Ru's d orbitals hold 5.86 electrons, and dxy + dx²−y² − (dxz + dyz)/2 − dz² is +0.68, with z along the axis of Vzz. These counts move charge from anions to cations, so they compare only between sites with like neighbours, and to about 0.03 electron. A positive imbalance makes Vzz more positive, but uneven p orbitals, which aren't counted, often outweigh it.", "The remaining notes are on the crystal's structure and ground state.", "The magnetic order is undecided, since the lowest states are too close to rank with confidence.", "The gap depends on the order: in r²SCAN and on the same k-points, another state, with a net moment of 2.0 μB per formula unit, has a gap that is 0.12 eV narrower.", "Without a U, the gap in r²SCAN of a compound with moments on an open d shell can be several times too narrow.", "The ground state leaves out spin–orbit coupling, which is strong on Ru, and can change or remove the moments, and with them the order and any gap."]}, "run_times": {"this_property": ["r²SCAN single point with electric field gradients (18 atoms, 162 k-points, spin-polarised): 47 s on 16 vCPUs (AMD EPYC).", "r²SCAN single point (18 atoms, 162 k-points, spin-polarised): 67 s on 16 vCPUs (AMD EPYC).", "Together these used 30 vCPU-minutes."]}}